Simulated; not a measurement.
{"formula": "Cu6ZnO8", "space_group": "Fm-3m", "property": "magnetic ordering temperature, exchange couplings and magnons", "method": {"name": "r²SCAN linear response, with a classical Monte Carlo", "program": "The DFT code and UppASD 6.0.2"}, "notes": ["These values belong to the calculated collinear order, which may well not be the real one, and another order would have others.", "The spins are turned slightly, with all the electrons free to relax, and the energy is mapped on E = −Σ J e·e over pairs of unit vectors, so a positive J favours parallel spins.", "The model leaves out anisotropy, which can hold a collinear order against a small gain.", "The Curie–Weiss temperature is much rougher than an ordering temperature, and can have the wrong sign where couplings compete.", "A coupling's neighbours are the number of such pairs that an atom of its first site has, on average.", "The remaining notes are on the crystal's structure and ground state.", "Without a U, r²SCAN can turn an insulating oxide or halide with moments into a metal.", "r²SCAN can give a metal moments that are too large, or that the real one lacks, and can choose the wrong order."], "caution": "Some of these results are doubtful; see the notes after them.", "values": {"curie_temperature_K": null, "mean_field_temperature_K": null, "curie_weiss_temperature_K": 33, "model_keeps_the_order": false, "magnon_bandwidth_meV": null, "mean_spins_with_what_they_induce_μB": {"Cu": 0.56}, "chief_couplings": [{"pair": "Cu–Cu", "distance_Å": 3.19, "neighbours": 4, "spins": "parallel", "J_meV": 4.85}, {"pair": "Cu–Cu", "distance_Å": 3.19, "neighbours": 1.33, "spins": "parallel", "J_meV": 3.14}, {"pair": "Cu–Cu", "distance_Å": 3.19, "neighbours": 2.67, "spins": "opposed", "J_meV": -0.1}, {"pair": "Cu–Cu", "distance_Å": 4.51, "neighbours": 6, "spins": "33% opposed", "J_meV": {"from": -0.37, "to": 1.58}}, {"pair": "Cu–Cu", "distance_Å": 5.52, "neighbours": 16, "spins": "33% opposed", "J_meV": {"from": -2.99, "to": 0.69}}, {"pair": "Cu–Cu", "distance_Å": 6.37, "neighbours": 12, "spins": "parallel", "J_meV": {"from": -4.15, "to": 2.94}}, {"pair": "Cu–Cu", "distance_Å": 7.12, "neighbours": 16, "spins": "33% opposed", "J_meV": {"from": -1.02, "to": -0.27}}, {"pair": "Cu–Cu", "distance_Å": 8.43, "neighbours": 32, "spins": "33% opposed", "J_meV": {"from": -0.22, "to": 0.42}}, {"pair": "Cu–Cu", "distance_Å": 9.01, "neighbours": 0.333, "spins": "parallel", "J_meV": -1.13}, {"pair": "Cu–Cu", "distance_Å": 9.01, "neighbours": 1.33, "spins": "parallel", "J_meV": -0.31}, {"pair": "Cu–Cu", "distance_Å": 9.01, "neighbours": 4.33, "spins": "parallel", "J_meV": 0.11}]}, "structure": {"cell": {"a": 9.012}, "sites": [["Cu", "24d", 0, 0.25, 0.25], ["Zn", "4a", 0, 0, 0], ["O", "32f", 0.1417, 0.1417, 0.1417]], "relaxed_in": "r²SCAN", "starting_structure": "a calculated one, made by putting other elements into a structure from the Materials Project or the Crystallography Open Database and relaxing it with the learned potential PET-OMat"}, "ground_state": {"method": "r²SCAN", "program": "dft", "energy_above_hull_meV_per_atom": 46, "magnetic_order": "ferrimagnetic", "kind_of_order_is_decided_in_this_method": false}, "notes_on_the_results": {"notes": ["An oxide or a halide without a gap is often a false metal, whose couplings can be far from the real crystal's.", "In this calculation it is a metal. The moment on O (0.14 μB) counts as induced, and not as a spin. Induced moments are by Hirshfeld's partitioning.", "All of one atom's couplings add up to: Cu +25.4 meV. In such a sum each counts as positive where it favours this order. The model fades them out between 12 and 24 Å, and each sum is of the faded ones, though the chief couplings are given whole. Pairs that the crystal's symmetry relates have different couplings in this order, which no Heisenberg model on a rigid lattice would give. One cause may be that the order strains the cell, so that the pairs' lengths differ from those listed by up to 0.05 Å. The couplings are therefore averaged, and then add up to: Cu +4.51 meV. In the model, parallel spins lie 2.1 meV per spin below this order, with the structure held.", "Cooled in UppASD, the model ends in a spiral or canted state, 8.8 meV per spin below this order. That gain is 79.6% of the cooled state's energy. In that state the Cu–Cu pairs at 5.52 Å that are parallel in this order have a mean cosine of 0.00, and the Cu–Cu pairs at 7.12 Å that are parallel in this order have a mean cosine of −0.54. That is for the averaged couplings. With those that were calculated, a small turn lowers this order's energy markedly, so a canted state or another order may lie lower.", "In a classical Monte Carlo (UppASD) the cooled state orders at 57 K, against 90 K in mean field. Since that state isn't the collinear order that was calculated, neither of its temperatures is given as a value. Couplings from small turns may not hold so far from the calculated order, so they suggest only that turning some spins would lower it. Moments this small change their size as they turn, which the model leaves out, so the temperatures may be wrong by a factor of two or more. In a ferrimagnet the Curie–Weiss temperature describes only the susceptibility far above the transition, and says little about the transition itself.", "The response is on a k-mesh of 512 points, with a smearing of 0.1 eV.", "A metal's distant couplings converge slowly. In our test on 142 metals of up to 16 atoms, by the force theorem, a k-mesh 1.5 times as fine, with the couplings faded out by 36 Å, changed the mean-field temperature by a median 1%. It changed those stiffnesses and magnon speeds that we would give as values by a median 3%, and one in ten by over 14%, and it reversed the order's stability against small turns in 9 of the metals.", "The remaining notes are on the crystal's structure and ground state.", "The magnetic order is undecided, since the lowest states are too close to rank with confidence.", "In its magnetic order, a distortion strains the crystal by up to 0.7% and shifts atoms by up to 0.03 Å, which is averaged out in the structure that is given."]}, "run_times": {"this_property": ["r²SCAN single point (15 atoms, 72 k-points, spin-polarised, light settings): 8 s on 4 vCPUs (AMD EPYC).", "r²SCAN single point with exchange couplings (15 atoms, 8×8×8 k-mesh, spin-polarised): 11 min on 16 vCPUs (Intel Xeon).", "UppASD, classical Heisenberg Monte Carlo temperature scan with the model's ground state (6 spins and 5,662 couplings per cell, supercells of some thousands of spins): 10 min on 4 vCPUs (Intel Xeon).", "Together these used 3.7 vCPU-hours."]}}